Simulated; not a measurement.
{"formula": "NbCu2Zn3", "space_group": "P4/mmm", "property": "relaxed structure and formation energy", "method": {"name": "r²SCAN", "program": "dft", "known_error": "On alloys and other crystals with few anions or none in our tests, it missed measured formation enthalpies by 0.05 eV per atom and volumes by 1.5% on average. Its competing phases and elements may have used any of our builds. Put on one zero, their energies agreed within 0.13 meV per atom in nine of ten, but about one magnetic run in fifty ended in another state."}, "notes": ["A learned potential took the relaxation's first steps, and DFT finished it. No distortion of lower symmetry was looked for, except any that an order of spins or orbitals brings, so the crystal may be unstable against one.", "The hull is built from a list of measured and predicted phases of these elements, in the same method. Most of those were relaxed by a learned potential and then loosely by DFT, which in a few left the potential's cell as it was.", "In our tests the cohesive energies of 22 transition metals missed by 0.4 eV per atom on average, and a compound carries its elements' errors in proportion.", "The states at the Fermi level are averaged over about 0.1 eV.", "A label such as Zn1 counts that element's sites, in the structure's order.", "The formation energy is relative to bcc Nb, fcc Cu and hcp Zn.", "Our list of phases has no other structure of this formula, so none was compared."], "structure": {"cell": {"a": 2.86, "c": 9.949}, "sites": [["Nb", "1a", 0, 0, 0], ["Cu", "2g", 0, 0, 0.3469], ["Zn", "1d", 0.5, 0.5, 0.5], ["Zn", "2h", 0.5, 0.5, 0.1962]], "relaxed_in": "r²SCAN", "before_relaxation": {"source": "a calculated one from the Alexandria database", "space_group": "P4/mmm", "cell": {"a": 2.893, "c": 10.101}, "sites": [["Nb", "1a", 0, 0, 0], ["Cu", "2g", 0, 0, 0.3471], ["Zn", "1d", 0.5, 0.5, 0.5], ["Zn", "2h", 0.5, 0.5, 0.1948]]}}, "values": {"formation_energy_eV_per_atom": -0.117, "energy_above_hull_meV_per_atom": 42, "cohesive_energy_eV_per_atom": 3.22, "band_gap_eV": 0.0, "states_at_fermi_level_per_eV_per_atom": 0.36, "unenhanced_sommerfeld_coefficient_mJ_per_K2_per_mol_of_atoms": 0.84, "density_g_per_cm3": 8.49, "volume_Å3_per_atom": 13.57, "magnetic_order": "none", "dimensions_of_bonding": 3, "is_polar": false, "nearest_neighbours_Å": {"Cu–Zn": 2.52, "Nb–Zn": 2.81}, "neighbours": {"Nb": "8 Zn at 2.81 Å and 4 Nb at 2.86 Å [cuboctahedron]", "Cu": "8 Zn (4 at 2.52 and 4 at 2.53 Å) and 4 Cu at 2.86 Å", "Zn1": "8 Cu at 2.53 Å and 4 Zn at 2.86 Å", "Zn2": "4 Cu at 2.52 Å, 4 Nb at 2.81 Å and 4 Zn at 2.86 Å"}, "shortest_distances_of_other_pairs_Å": {"Nb–Cu": 3.45}, "lowest_mixture_of_other_formulas": [{"formula": "NbZn2", "space_group": "P6_3/mmc", "share_of_atoms": 0.5, "formation_energy_eV_per_atom": -0.232, "structure_is_from": "the Materials Project"}, {"formula": "Cu3Zn", "space_group": "Pm-3m", "share_of_atoms": 0.386, "formation_energy_eV_per_atom": -0.076, "structure_is_by_analogy": true}, {"formula": "Cu5Zn8", "space_group": "I-43m", "share_of_atoms": 0.114, "formation_energy_eV_per_atom": -0.126, "structure_is_from": "the Materials Project"}], "energy_above_that_mixture_meV_per_atom": 42}, "notes_on_the_results": {"notes": ["No lower state came from starting with parallel or opposed spins."]}, "run_times": {"relaxation_and_ground_state": ["The learned potential PET-MAD, first guess at the structure, which DFT may not use (6 atoms): 16 s on 4 vCPUs (AMD EPYC).", "r²SCAN single point, 11 runs: from 7 s (6 atoms, 400 k-points, light settings) to 28 s (12 atoms, 200 k-points, spin-polarised, light settings) on 4 vCPUs (Intel Xeon), summing to 3.0 min.", "r²SCAN relaxation (6 atoms, 486 k-points, 6 steps): 13 s on 4 vCPUs (Intel Xeon).", "r²SCAN relaxation (6 atoms, 1,152 k-points, 5 steps): 18 s on 16 vCPUs (Intel Xeon).", "r²SCAN single point with band energies (6 atoms, 588 k-points, bands at 256 k-points): 26 s on 4 vCPUs (Intel Xeon).", "Together these used 20 vCPU-minutes."]}}